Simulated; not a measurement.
{"formula": "CuFe2(P2O7)2", "space_group": "P2_1/c", "property": "relaxed structure and formation energy", "method": {"name": "r²SCAN+U (U = 2.5 eV on Fe)", "program": "dft", "known_error": "On oxides and halides with a U in our tests, it missed measured formation enthalpies by 0.03 eV per atom and volumes by 1% on average. Its competing phases and elements may have used one too. Put on one zero, their energies agreed within 0.13 meV per atom in nine of ten, but about one magnetic run in fifty ended in another state."}, "notes": ["A learned potential took the relaxation's first steps, and DFT finished it. No distortion of lower symmetry was looked for, except any that an order of spins or orbitals brings, so the crystal may be unstable against one.", "The hull is built from a list of measured and predicted phases of these elements, in the same method. Most of those were relaxed by a learned potential and then loosely by DFT, which in a few left the potential's cell as it was.", "The energies of the metals with a U, and of O₂, F₂ and Cl₂, each have a shift that is fitted to measured formation enthalpies.", "A label such as P1 counts that element's sites, in the structure's order.", "The formation energy is relative to fcc Cu, Fe's fitted energy, black P (measured enthalpies usually start from red P or else from white P, which lies higher) and O₂'s fitted energy.", "Our list of phases has no other structure of this formula, so none was compared.", "r²SCAN binds monovalent Cu in oxides too weakly against divalent Cu and the metal, by about 0.1 eV for each Cu atom in our test against measurement. So it makes Cu₂O unstable against CuO and Cu, though the real one is stable.", "r²SCAN+U can choose the wrong magnetic order, or give one to a crystal that really has none."], "caution": "Some of these results are doubtful; see the notes after them.", "structure": {"cell": {"a": 6.61, "b": 5.182, "c": 16.807, "beta": 111.15}, "sites": [["Cu", "2a", 0, 0, 0], ["Fe", "4e", 0.2168, 0.2455, 0.8801], ["P", "4e", 0.1143, 0.2485, 0.6678], ["P", "4e", 0.4507, 0.2237, 0.5949], ["O", "4e", 0.018, 0.5274, 0.8827], ["O", "4e", 0.0382, 0.5061, 0.6185], ["O", "4e", 0.1267, 0.223, 0.2579], ["O", "4e", 0.2588, 0.1989, 0.013], ["O", "4e", 0.3576, 0.2183, 0.6707], ["O", "4e", 0.3698, 0.5815, 0.3808], ["O", "4e", 0.4787, 0.0495, 0.4128]], "relaxed_in": "r²SCAN+U (U = 2.5 eV on Fe)", "before_relaxation": {"source": "a measured one from the Crystallography Open Database", "space_group": "P2_1/c", "cell": {"a": 6.589, "b": 5.163, "c": 16.753, "beta": 111.16}, "sites": [["Cu", "2a", 0, 0, 0], ["Fe", "4e", 0.2153, 0.243, 0.8805], ["P", "4e", 0.1171, 0.2459, 0.6686], ["P", "4e", 0.4512, 0.2219, 0.5947], ["O", "4e", 0.0144, 0.5249, 0.882], ["O", "4e", 0.0377, 0.5036, 0.6191], ["O", "4e", 0.13, 0.2281, 0.2587], ["O", "4e", 0.257, 0.2024, 0.013], ["O", "4e", 0.3603, 0.2185, 0.6708], ["O", "4e", 0.3711, 0.5828, 0.3829], ["O", "4e", 0.4767, 0.0519, 0.4124]]}}, "values": {"formation_energy_eV_per_atom": -2.172, "energy_above_hull_meV_per_atom": 0, "band_gap_eV": 1.92, "gap_is_direct": false, "least_direct_gap_eV": 2.31, "density_g_per_cm3": 3.24, "volume_Å3_per_atom": 12.78, "magnetic_order": "ferrimagnetic", "kind_of_order_is_decided_in_this_method": false, "net_moment_μB_per_formula_unit": 9.0, "dimensions_of_bonding": 3, "is_polar": false, "nearest_neighbours_Å": {"P–O": 1.49, "Cu–O": 1.92, "Fe–O": 1.93}, "neighbours": {"Cu": "4 O (2 at 1.92 and 2 at 1.94 Å) [CuO₄ square, angles 84 to 96°]", "Fe": "6 O at 1.93 to 2.16 Å [FeO₆ octahedron, uneven bonds, angles 74 to 99°]", "P1 and P2": "4 O at 1.49 to 1.60 Å", "O1, O3, O6 and O7": "1 P at 1.49 to 1.51 Å and 1 Fe at 1.93 to 1.98 Å (P–O–Fe 140 to 163°)", "O2 and O4": "1 P at 1.55 to 1.56 Å, 1 Cu at 1.92 to 1.94 Å and 1 Fe at 2.10 to 2.16 Å", "O5": "2 P at 1.60 Å (130° apart)"}, "shortest_distances_of_other_pairs_Å": {"Cu–Fe": 3.13}, "lowest_mixture_of_other_formulas": [{"formula": "Fe4(P2O7)3", "space_group": "P2_1/c", "share_of_atoms": 0.738, "formation_energy_eV_per_atom": -2.243, "structure_is_from": "the Materials Project"}, {"formula": "Cu2P2O7", "space_group": "C2/c", "share_of_atoms": 0.262, "formation_energy_eV_per_atom": -1.905, "structure_is_from": "the Materials Project"}], "energy_above_that_mixture_meV_per_atom": -18}, "measured": ["Measured at 298 K: a = 6.589 Å, b = 5.163 Å, c = 16.753 Å and β = 111.16° (Boutfessi et al., Acta Crystallographica C, 1996; COD 2005102). The relaxed volume is 1.0% larger. In the measured cell, the relaxed fractional coordinates put every atom within 0.04 Å of its measured place.", "Measured: volume 12.65 Å³/atom (298 K, diffraction)."], "notes_on_the_results": {"notes": ["Through its 4 O, Cu shares edges with 2 Fe, and corners with 4 P. Through its 6 O, Fe shares an edge with 1 Cu, and corners with 6 P. Through its 4 O, each P shares corners with 1 Cu, 3 Fe and 1 P (P–O–P 130°).", "The relaxed crystal is itself among the listed phases, one from the Materials Project, and the Materials Project or the COD lists a sample in its space group.", "The magnetic order is undecided, since the lowest states are too close to rank with confidence.", "Occupations of the d shells' natural orbitals, out of 1 for each spin, with U = 2.5 eV on Fe: Fe, majority 0.99 × 5 and minority 0.22, 0.19, 0.10, 0.09, 0.08.", "The band gap runs from the top of the valence bands at Γ in the minority spin to the bottom of the conduction bands at the zone-boundary point k = (0.5, 0, 0) in the other. The least direct gap within one spin lies at the zone-boundary point k = (0.5, 0, 0). Here k is in the reciprocal axes of the conventional cell.", "The crystal has moments on Cu, which has no U, and in our tests on such compounds the gap in r²SCAN+U was typically a third of HSE06's."]}, "run_times": {"relaxation_and_ground_state": ["The learned potential PET-OMat, first guess at the structure, which DFT may not use (42 atoms): 19 s on 4 vCPUs (AMD EPYC).", "r²SCAN+U single point, 28 runs (spin-polarised): from 10 s (42 atoms, 18 k-points, light settings) to 87 s (84 atoms, 48 k-points) on 16 vCPUs (AMD EPYC), summing to 12 min.", "r²SCAN+U single point (42 atoms, 18 k-points, light settings): 24 s on 4 vCPUs (AMD EPYC).", "r²SCAN+U relaxation, 3 runs (spin-polarised): from 31 s (42 atoms, 18 k-points, 7 steps) to 2.0 min (84 atoms, 16 k-points, 6 steps) on 16 vCPUs (AMD EPYC), summing to 3.1 min.", "r²SCAN+U single point (42 atoms, 24 k-points, spin-polarised): 80 s on 16 vCPUs (AMD EPYC).", "r²SCAN+U single point with band energies, 3 runs (42 atoms, 96 k-points, spin-polarised): from 48 s (bands at 10 k-points) to 78 s (bands at 59 k-points) on 16 vCPUs (AMD EPYC), summing to 3.0 min.", "Together these used 5.3 vCPU-hours."]}}